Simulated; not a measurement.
{"formula": "Na3AsS3", "space_group": "P2_13", "property": "point defect", "of": {"defect": "Ge on As's site"}, "method": {"name": "HSE06 supercell at one k-point, with the atoms held where r²SCAN left them after a search in PBEsol, and corrected for its size", "program": "VASP 6.6.1, with our DFT code for the band gap and the permittivities, and pydefect 0.10.1 for the correction"}, "notes": ["Charges from +1 to −1 were calculated, in a supercell of 56 atoms whose images lie 12.1 Å apart. There, at one mean-value k-point, away from Γ, VASP relaxed eight defect structures with PBEsol, and then, with r²SCAN, the best at each charge that the defect held. A relaxation stops, often at its first step in the second functional, once it is predicted to gain under 4 meV more in the first or 8 meV in the second, and that gain is counted. One that runs out of steps may have up to 50 meV left. The size correction (after Kumagai and Oba) uses a static permittivity of 9.9.", "Only the nearest neighbours are listed, so longer bonds may be left out.", "The remaining notes are on the crystal's structure and ground state.", "The gap in r²SCAN is typically 20 to 30% too narrow, by our tests."], "caution": "Some of these results are doubtful; see the notes after them.", "values": {"host_band_gap_eV": 3.43, "stable_charges": [1, 0, -1], "transition_levels": [{"charges": "+1/0", "above_valence_band_eV": 1.17, "below_conduction_band_eV": 2.26}, {"charges": "0/-1", "above_valence_band_eV": 1.58, "below_conduction_band_eV": 1.85}]}, "structure": {"cell": {"a": 8.533}, "sites": [["Na", "4a", 0.0814, 0.0814, 0.0814], ["Na", "4a", 0.3115, 0.3115, 0.3115], ["Na", "4a", 0.8183, 0.8183, 0.8183], ["As", "4a", 0.5278, 0.5278, 0.5278], ["S", "12b", 0.0016, 0.2245, 0.3948]], "relaxed_in": "r²SCAN", "starting_structure": "a measured one from the Crystallography Open Database"}, "ground_state": {"method": "r²SCAN", "program": "our DFT code", "energy_above_hull_meV_per_atom": 0, "magnetic_order": "none"}, "notes_on_the_results": {"notes": ["VASP then ran HSE06 on three of the defect's structures and on the perfect cell, with the atoms held. Those are the states that were stable in r²SCAN or might become so, and the hybrid hasn't tested any other charge. The valence-band top is the perfect cell's highest level, moved by r²SCAN's step from its k-point to the true top, and the gap of 3.4 eV is HSE06's by our DFT code.", "As the Fermi level rises through the gap, the defect's charge goes from +1 to 0, then −1. (+1/0) lies 1.17 eV above the valence-band top and 2.26 eV below the conduction-band bottom. (0/−1) lies 1.58 eV above the valence-band top and 1.85 eV below the conduction-band bottom.", "Counting from the valence-band top, the study from r²SCAN's energies, in the same gap, has (+1/0) at 1.07 eV; (0/−1) at 1.58 eV.", "At a charge of −1, it has 3 S at 2.38 Å, where As had 3 S at 2.26 Å. At a charge of 0, with one unpaired electron and 44% of the atoms' spin on one Ge, it has 3 S at 2.25 Å, where As had 3 S at 2.26 Å. At a charge of +1, it has 3 S at 2.12 Å, where As had 3 S at 2.26 Å, and lies 0.6 Å off the site.", "HSE06 often makes so wide a gap too narrow, by a few tenths of an eV or, in the widest, by over 2 eV, so levels may lie further from one edge or both than is given, and one just inside the true gap may be missed.", "The remaining notes are on the crystal's structure and ground state.", "Learned potentials relaxed some other structures of this formula and put them higher, and DFT didn't calculate them, so one may still be lower."], "on_the_method": {"known_error": "Twenty donors' levels were 0.13 eV from measured ones on average, but the eight deeper than 0.1 eV were 0.3 off and the worst 1.2."}}, "run_times": {"this_property": ["Our DFT code, r²SCAN single point (28 atoms, 3×3×3 k-mesh): 9 s on 4 vCPUs (Intel Xeon 6975P-C).", "Our DFT code, HSE06 single point with band energies (28 atoms, 3×3×3 k-mesh, bands at 2 k-points): 3.1 min on 16 vCPUs (Intel Xeon).", "Our DFT code, r²SCAN single point with band energies (28 atoms, 32 k-points, bands at 4 k-points): 14 s on 4 vCPUs (AMD EPYC).", "Our DFT code, r²SCAN DFPT Γ-point phonons, permittivity and Born charges with their ground state (28 atoms, 32 k-points, further k-points of its own for the field's response): 88 s on 16 vCPUs (AMD EPYC).", "pydefect, finite-size charge corrections, 9 runs: 2 to 4 s each on 4 vCPUs, summing to 28 s.", "Its runs, timed or not, include those on the perfect crystal, and the semilocal search for the defect's structures."]}}